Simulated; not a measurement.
{"formula": "La6As2P3Te", "space_group": "C2/m", "property": "relaxed structure and formation energy", "method": {"name": "r²SCAN+rVV10", "program": "dft"}, "notes": ["A learned potential took the relaxation's first steps, and DFT finished it. No distortion of lower symmetry was looked for, except any that an order of spins or orbitals brings, so the crystal may be unstable against one.", "The values with spin–orbit coupling rest on a further run, with no atom moved. All the others leave it out.", "The hull is built from a list of measured and predicted phases of these elements, in the same method. Most of those were relaxed by a learned potential and then loosely by DFT, which in a few left the potential's cell as it was.", "The states at the Fermi level are averaged over about 0.1 eV.", "A label such as La1 counts that element's sites, in the structure's order.", "The formation energy is relative to double hcp La, grey As, black P (measured enthalpies usually start from red P or else from white P, which lies higher) and trigonal Te.", "Our list of phases has no other structure of this formula, so none was compared."], "values": {"formation_energy_eV_per_atom": -1.861, "energy_above_hull_meV_per_atom": 4, "cohesive_energy_eV_per_atom": 5.58, "band_gap_eV": 0.0, "states_at_fermi_level_per_eV_per_atom": 0.21, "unenhanced_sommerfeld_coefficient_mJ_per_K2_per_mol_of_atoms": 0.49, "density_g_per_cm3": 5.71, "volume_Å3_per_atom": 29.16, "magnetic_order": "none", "formation_energy_with_spin_orbit_eV_per_atom": -1.862, "band_gap_with_spin_orbit_eV": 0.0, "states_at_fermi_level_with_spin_orbit_per_eV_per_atom": 0.21, "dimensions_of_bonding": 3, "is_polar": false, "nearest_neighbours_Å": {"La–P": 2.96, "La–As": 3.09, "La–Te": 3.21}, "neighbours": {"La1": "3 P at 3.07 Å and 3 As (1 at 3.09 and 2 at 3.10 Å) [LaP₃As₃ octahedron]", "La2": "3 P (1 at 2.97 and 2 at 3.06 Å), 2 As at 3.09 Å and 1 Te at 3.21 Å [LaP₃As₂Te octahedron, angles 87 to 93°]", "La3": "3 P (2 at 2.96 and 1 at 3.03 Å), 1 As at 3.09 Å, 2 Te at 3.21 Å and 1 La at 4.02 Å [LaP₃AsTe₂ octahedron, angles 85 to 94°]", "As": "6 La (4 at 3.09 and 2 at 3.10 Å)", "P1": "6 La (4 at 2.96 and 2 at 3.07 Å)", "P2": "6 La at 2.97 to 3.07 Å", "Te": "6 La at 3.21 Å"}, "lowest_mixture_of_other_formulas": [{"formula": "La3P2Te", "space_group": "P-3m1", "share_of_atoms": 0.5, "formation_energy_eV_per_atom": -1.9, "structure_is_from": "OQMD"}, {"formula": "LaAs", "space_group": "Fm-3m", "share_of_atoms": 0.333, "formation_energy_eV_per_atom": -1.834, "structure_is_from": "the Materials Project"}, {"formula": "LaP", "space_group": "Fm-3m", "share_of_atoms": 0.167, "formation_energy_eV_per_atom": -1.819, "structure_is_from": "the Materials Project"}], "energy_above_that_mixture_meV_per_atom": 4}, "structure": {"cell": {"a": 18.978, "b": 4.341, "c": 8.736, "beta": 103.45}, "sites": [["La", "4i", 0.1665, 0, 0.0857], ["La", "4i", 0.1738, 0, 0.5843], ["La", "4i", 0.4989, 0, 0.7694], ["As", "4i", 0.3338, 0, 0.1677], ["P", "2a", 0, 0, 0], ["P", "4i", 0.335, 0, 0.6671], ["Te", "2c", 0, 0, 0.5]], "relaxed_in": "r²SCAN+rVV10", "before_relaxation": {"source": "a calculated one from the Alexandria database", "space_group": "C2/m", "cell": {"a": 19.002, "b": 4.346, "c": 8.754, "beta": 103.5}, "sites": [["La", "4i", 0.1663, 0, 0.0861], ["La", "4i", 0.1738, 0, 0.5836], ["La", "4i", 0.4986, 0, 0.7696], ["As", "4i", 0.3337, 0, 0.1677], ["P", "2a", 0, 0, 0], ["P", "4i", 0.3349, 0, 0.6672], ["Te", "2c", 0, 0, 0.5]]}}, "notes_on_the_results": {"notes": ["Through its 3 As and 3 P, La1 shares edges with 12 La, and corners with 6 La (La–P/As–La 176 to 180°). Through its 2 As, 3 P and 1 Te, La2 shares edges with 12 La, and corners with 6 La (La–P/As/Te–La 176 to 180°). Through its 1 As, 3 P and 2 Te, La3 shares edges with 12 La, and corners with 6 La (La–P/As/Te–La 177 to 180°).", "No lower state came from starting with parallel spins."], "on_the_method": {"known_error": "On compounds with a large volume per atom in our tests, it missed measured formation enthalpies by 0.06 eV per atom and volumes by 1.7% on average. Its competing phases and elements may have used any of our builds. Put on one zero, their energies agreed within 0.13 meV per atom in nine of ten, but about one magnetic run in fifty ended in another state."}}, "run_times": {"relaxation_and_ground_state": ["The learned potential PET-MAD, first guess at the structure, which DFT may not use (12 atoms): 9 s on 4 vCPUs (Intel Xeon).", "r²SCAN+rVV10 single point (12 atoms, 36 k-points, spin-polarised): 27 s on 4 vCPUs (AMD EPYC).", "r²SCAN+rVV10 single point, 4 runs (12 atoms): from 8 s (96 k-points, light settings) to 19 s (288 k-points) on 16 vCPUs (AMD EPYC), summing to 48 s.", "r²SCAN+rVV10 relaxation (12 atoms, 135 k-points, 4 steps): 17 s on 16 vCPUs (AMD EPYC).", "r²SCAN+rVV10 single point with band energies (12 atoms, 135 k-points, bands at 196 k-points): 19 s on 16 vCPUs (AMD EPYC).", "r²SCAN+rVV10 single point with density of states (12 atoms, 80 k-points, 640-point k-mesh for the density of states): 19 s on 16 vCPUs (AMD EPYC).", "r²SCAN+rVV10+SOC single point with density of states (12 atoms, 80 k-points, 640-point k-mesh for the density of states): 79 s on 16 vCPUs (AMD EPYC).", "Together these used 51 vCPU-minutes."]}}